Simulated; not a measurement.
{"series": "Knocking Cl, kicked with any ligands of its own, off hydroxylated monoclinic HfO₂(001), with 7.6 bridging OH per nm², along the normal, after a modification (1 in the cell, or 0.9 per nm²)", "what_changes": "the modifier, and with it the site", "about": "These values are gathered from the members' own records, and the series may have further members that aren't given here. A pair of members is compared in the methods that have both. The methods disagree on it if two put it in opposite orders, each by more than any stated margin, and it's otherwise too close to tell if one is within that margin. Signs are counted likewise. A percentage is null where the mean size is within the margin. Agreement between methods doesn't show that they're right.", "quantities": [{"quantity": "the least kick that takes it off, in eV", "methods_and_checks": ["Molecular dynamics in r²SCAN in VASP, on few k-points, with each threshold found to within 3%. Where surfaces are compared, each has one site, chosen for its few bonds to the host, and beside a foreign atom if any is. It needn't be the easiest site. A group's atoms all get the same velocity, and the threshold for a recoil of just one of them could be quite different. A sample was searched again in other functionals. Three thresholds in r²SCAN were checked against electron-beam damage. A threshold's largest part is the energy to free an atom, which was checked by 24 elements' cohesive energies, without zero-point or spin–orbit terms. In r²SCAN those are a mean of 0.36 eV (6%) off, and the differences between elements 0.51 eV (25%), of which 94% have the right sign. The three thresholds meet the marks that were set beforehand, and those differences miss theirs, of 20%. Neither check has a surface of this sort, so it's unchecked."], "members": [{"member": "OH replaced by Cl: Cl from atom 117, with 2 bonds to Hf", "note": "Its own record lists doubts.", "r²SCAN": 6.46}, {"member": "added HCl: Cl from atom 120, with 1 bond to Hf", "note": "Its own record lists doubts.", "r²SCAN": 6.21}]}, {"quantity": "the frozen removal energy, in eV", "methods_and_checks": ["In VASP, on few k-points. The energy to take the kicked atoms far away with every atom frozen, theirs and the slab's, as single points on the r²SCAN structure. The slab and the free atoms are each neutral, and each the lowest that a few starting spins led to. The other methods start from r²SCAN's electronic states, and only rVV10 has long-range dispersion. Nothing relaxes, so it's more than a desorption energy. It can't be measured."], "members": [{"member": "OH replaced by Cl: Cl from atom 117, with 2 bonds to Hf", "note": "Its own record lists doubts.", "r²SCAN": 5.33, "r²SCAN+rVV10": 5.48, "PBEsol": 5.5, "RPBE": 4.77, "HSE06": 5.23}, {"member": "added HCl: Cl from atom 120, with 1 bond to Hf", "note": "Its own record lists doubts.", "r²SCAN": 5.66, "r²SCAN+rVV10": 5.78, "PBEsol": 5.75, "RPBE": 5.17, "HSE06": 5.57}], "agreement": {"margin": 0.1, "all methods": {"on_each_member's_sign": {"agree": 2, "disagree": 0}, "on_each_pair's_order": {"agree": 1, "disagree": 0}}, "r²SCAN+rVV10 against r²SCAN": {"on_each_member's_sign": {"agree": 2, "disagree": 0}, "on_each_pair's_order": {"agree": 1, "disagree": 0}, "mean_difference": 0.135, "mean_absolute_difference_as_percent_of_the_mean_size": 2.5, "mean_absolute_difference_in_changes_between_members_as_percent_of_their_mean_size": 9.1}, "PBEsol against r²SCAN": {"on_each_member's_sign": {"agree": 2, "disagree": 0}, "on_each_pair's_order": {"agree": 1, "disagree": 0}, "mean_difference": 0.13, "mean_absolute_difference_as_percent_of_the_mean_size": 2.4, "mean_absolute_difference_in_changes_between_members_as_percent_of_their_mean_size": 24.2}, "RPBE against r²SCAN": {"on_each_member's_sign": {"agree": 2, "disagree": 0}, "on_each_pair's_order": {"agree": 1, "disagree": 0}, "mean_difference": -0.525, "mean_absolute_difference_as_percent_of_the_mean_size": 9.6, "mean_absolute_difference_in_changes_between_members_as_percent_of_their_mean_size": 21.2}, "HSE06 against r²SCAN": {"on_each_member's_sign": {"agree": 2, "disagree": 0}, "on_each_pair's_order": {"agree": 1, "disagree": 0}, "mean_difference": -0.095, "mean_absolute_difference_as_percent_of_the_mean_size": 1.7, "mean_absolute_difference_in_changes_between_members_as_percent_of_their_mean_size": 3.0}}}]}